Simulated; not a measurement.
{"material": "amorphous SiO₂/largely crystalline HfO₂ with an oxide layer of In, at 10.9×10¹⁴ cations/cm²", "family": "thinner and thicker dipole layers between amorphous silica and largely crystalline hafnia", "design": {"dopant": "In", "codopant": null, "share": 50, "cations": 12}, "added_cations_1e14_per_cm2": {"In": 10.88}, "method": "Learned potentials made this structure. NEP89 quenched the two films, and PET-MAD relaxed them, and then, with every mass set to 25 u, melted the middle of the stack at 5000 K, held it at 3200 K for 4.5 ps, cooled it to 1400 K in 9 ps and then to 100 K, and relaxed it. r²SCAN at 500 eV (PAW, Γ point, dipole correction) then relaxed it for up to 12 steps, towards 0.12 eV/Å. Atoms tagged 0 stayed where the potentials put them, and those tagged 2 moved as one body. The undoped stacks' and crystalline oxides' values were calculated beforehand in the DFT code, with the same PAW files. A threshold shift is the vacuum step of a blank, which is the same stack with a layer of HfO₂, less this stack's. The blank's layer has as many cations as this one. What HSE06 adds to the blank is taken from a blank with eight. No cell was tested for whether bonds still join the silica to the hafnia.", "check_against_measurements": "At this dose the method failed its check. With La, Al and Y, mean shifts from the blank were 0.37 V off, where predicting no shift gives 0.29, though the three came out in the measured order. From the stack with no layer, which wasn't the check's zero, they were 0.20 V off. The measured values were interpolated or scaled from other doses, and the other elements and quantities are unchecked at this one. No measured shift was compared for In.", "limits": "There is no silicon channel, gate metal or fixed charge, and the layer was put at the interface by hand. The potentials have no explicit long-range electrostatics. PET-MAD's energies favour large dipoles more than r²SCAN's do, so it probably exaggerates differences between layers. The slab's free faces can set its gap. The melt's height is fixed by an assumed volume for each oxide, which the added thickness mostly repeats.", "note": "This is one small glass. Its step scatters from glass to glass by 0.6 to 1.2 V, depending on the layer, so only the mean of many is a prediction. A state's shares are as the DFT code divides it among the atoms, and another division would give other shares.", "zero_of_the_shifts": "The blank only adds HfO₂ to HfO₂, which should shift nothing, yet its vacuum step lies 0.41 ± 0.05 V from that of the stack with no layer, for an unknown cause. So the zero of these shifts is unsure by about that much, and those from the blank were mostly more negative than the measured ones. This layer's mean shift is negative from the blank and positive from the stack with no layer, so the calculation doesn't show which way it moves a threshold.", "threshold_shift_of_all_cells_V": {"mean": -0.212, "standard_error": 0.07, "cells": 126, "mean_from_the_stack_with_no_layer": 0.197}, "r2SCAN": {"vacuum_step_hafnia_less_silica_eV": -2.653, "slab_gap_eV": 2.221, "highest_filled_state_shares": {"O": 0.95, "Si": 0.02, "Hf": 0.0, "In": 0.02}, "lowest_empty_state_shares": {"O": 0.54, "Si": 0.02, "Hf": 0.03, "In": 0.4}, "threshold_shift_V": 0.86, "largest_force_left_eV_per_angstrom": 0.582, "dopants": {"In": {"effective_coordination_number": 4.52, "oxygen_bond_angstrom": 2.117, "share_of_its_oxygens_on_Si": 0.53, "share_of_its_oxygens_on_Hf": 0.39}}, "Si_O_Si_bridges": 39, "oxygens_on_one_Si": 18, "O_O_bonds": 0}, "structure_from_the_learned_potentials": {"cell_angstrom": [10.5, 10.5, 30.0], "elements": "O O O O O O Si Si Si O O O Si O Si Si Si Si O O O O O Si O O O Si O O Si O O O Si O O O Si O O Si O O O O O Si Si O Si O O O O O Si O O Si O Si O Si Si Si O O Si O O O O Hf Hf O Hf Hf O O Hf O O O Hf O O O O O O O Hf O Hf O O O O O Hf Hf O O O Hf Hf Hf O Hf O Hf O O O Hf O Hf O O O O O Hf O O O O O Hf O O Hf O Hf O O O Hf O O Hf Hf O In In O In In In In In In O O In O O O O O O O O O O O O In In O O In O", "tags": "110011000000110100011000011101011011011011000001000010111000010101010111122221121222212121222121212221222112111121121212212111122212111111112212111111111111111111111111111111", "positions_angstrom": [[0.836, 7.072, 11.398], [3.403, 5.216, 10.565], [2.245, 6.961, 5.853], [9.739, 0.756, 5.066], [1.752, 1.382, 11.297], [7.803, 10.032, 8.952], [4.377, 3.445, 6.634], [8.325, 4.834, 6.415], [2.793, 5.748, 6.781], [3.972, 4.904, 6.002], [1.731, 2.239, 8.704], [9.006, 8.667, 5.394], [6.18, 0.456, 11.929], [7.847, 0.352, 12.123], [6.05, 4.673, 8.642], [8.851, 0.162, 13.465], [5.438, 9.182, 6.47], [8.047, 7.608, 6.191], [8.058, 1.578, 6.837], [0.745, 3.762, 10.712], [3.204, 7.774, 10.301], [2.16, 9.079, 7.604], [0.265, 2.458, 6.643], [9.608, 6.411, 8.426], [4.755, 3.789, 8.194], [6.658, 3.922, 9.973], [3.956, 8.731, 15.755], [1.468, 0.36, 12.523], [3.973, 8.956, 5.795], [8.945, 6.392, 12.635], [6.451, 1.424, 6.715], [8.087, 3.343, 12.095], [3.334, 5.156, 13.64], [10.213, 9.863, 7.273], [9.638, 7.067, 11.312], [9.362, 6.145, 9.997], [1.187, 9.284, 5.196], [5.491, 6.113, 9.273], [4.985, 5.285, 13.712], [9.506, 5.06, 7.527], [9.02, 8.52, 11.251], [0.133, 9.866, 17.441], [5.422, 9.258, 8.114], [1.712, 4.614, 7.253], [3.032, 2.526, 6.52], [6.487, 8.022, 6.064], [5.645, 2.652, 6.003], [3.887, 6.388, 9.604], [9.346, 2.083, 5.977], [3.34, 6.514, 8.094], [2.411, 8.58, 6.068], [6.914, 4.845, 7.261], [9.282, 0.264, 17.328], [8.411, 7.38, 7.8], [0.842, 9.265, 9.817], [2.26, 0.652, 13.88], [0.911, 2.265, 10.147], [0.404, 7.352, 8.197], [8.251, 6.157, 5.478], [1.647, 2.975, 7.275], [6.047, 0.08, 5.911], [1.804, 8.334, 10.866], [5.942, 1.275, 8.248], [6.588, 3.474, 11.555], [10.173, 9.781, 5.652], [6.25, 10.337, 8.996], [8.738, 3.546, 5.493], [5.726, 10.286, 10.533], [0.667, 8.96, 8.217], [5.709, 4.468, 12.516], [2.001, 9.354, 12.092], [5.843, 2.026, 11.792], [5.887, 7.172, 20.704], [2.135, 4.545, 23.401], [9.132, 4.538, 23.408], [0.384, 0.403, 23.11], [0.389, 7.128, 24.503], [7.383, 8.47, 20.861], [5.633, 9.677, 21.284], [7.386, 5.654, 23.123], [9.056, 0.521, 19.529], [7.386, 0.405, 23.117], [5.638, 5.984, 24.934], [0.368, 3.125, 22.919], [3.885, 1.875, 24.502], [8.918, 7.192, 20.594], [2.134, 0.735, 24.92], [2.13, 4.297, 21.244], [5.632, 3.173, 24.887], [2.152, 9.172, 21.15], [2.144, 8.428, 24.866], [3.902, 8.377, 22.914], [0.38, 1.876, 24.502], [5.782, 6.396, 17.759], [3.893, 7.13, 24.502], [0.954, 6.566, 15.027], [9.139, 8.425, 24.88], [2.617, 3.247, 16.586], [2.139, 5.988, 24.926], [2.127, 3.175, 24.869], [5.639, 9.79, 23.398], [0.304, 8.381, 20.753], [9.135, 0.73, 24.927], [3.888, 0.405, 23.108], [5.643, 8.426, 24.877], [7.345, 3.008, 20.713], [5.699, 0.417, 19.022], [5.638, 4.539, 23.41], [7.428, 9.642, 19.29], [2.192, 5.425, 19.137], [6.253, 10.373, 17.04], [5.48, 5.594, 19.581], [5.63, 0.73, 24.925], [9.231, 4.328, 21.211], [0.741, 6.72, 19.771], [7.383, 1.876, 24.51], [4.9, 1.604, 15.117], [9.134, 9.789, 23.4], [5.257, 4.679, 15.248], [9.142, 5.983, 24.931], [3.893, 3.126, 22.921], [9.189, 9.67, 21.27], [3.89, 5.652, 23.118], [3.881, 3.006, 20.835], [7.354, 4.642, 19.444], [5.605, 4.326, 21.297], [0.457, 4.264, 19.149], [9.126, 3.173, 24.885], [7.381, 3.123, 22.924], [2.137, 9.794, 23.394], [5.528, 1.841, 20.61], [0.385, 5.651, 23.117], [4.042, 8.452, 20.696], [2.337, 1.902, 20.283], [0.415, 2.93, 20.724], [0.01, 9.442, 19.048], [9.074, 1.866, 21.049], [7.47, 1.707, 19.039], [4.712, 2.905, 16.42], [4.53, 9.237, 18.913], [0.383, 8.376, 22.917], [7.391, 7.13, 24.509], [9.342, 5.556, 19.504], [7.392, 8.374, 22.919], [1.908, 4.717, 15.258], [7.646, 1.242, 16.32], [8.873, 5.983, 17.648], [9.518, 6.877, 15.843], [1.993, 4.801, 11.923], [4.052, 10.39, 14.431], [7.331, 7.688, 13.572], [2.158, 7.836, 16.178], [9.302, 4.337, 13.278], [8.687, 5.058, 15.097], [0.17, 1.693, 19.092], [7.102, 5.209, 16.457], [0.161, 8.497, 16.58], [6.729, 3.098, 16.791], [7.353, 7.385, 15.731], [5.604, 10.051, 13.135], [3.569, 6.654, 19.968], [4.311, 1.63, 18.05], [8.579, 1.34, 14.527], [10.33, 0.302, 12.754], [2.381, 6.064, 17.285], [3.962, 4.217, 19.16], [8.6, 9.193, 14.085], [5.513, 6.812, 13.595], [2.13, 1.698, 18.119], [5.757, 8.333, 16.88], [1.577, 0.002, 17.123], [0.817, 4.113, 13.558], [9.152, 10.366, 10.385], [9.997, 1.568, 9.886]]}, "structure_after_r2SCAN": {"cell_angstrom": [10.5, 10.5, 30.0], "elements": "O O O O O O Si Si Si O O O Si O Si Si Si Si O O O O O Si O O O Si O O Si O O O Si O O O Si O O Si O O O O O Si Si O Si O O O O O Si O O Si O Si O Si Si Si O O Si O O O O Hf Hf O Hf Hf O O Hf O O O Hf O O O O O O O Hf O Hf O O O O O Hf Hf O O O Hf Hf Hf O Hf O Hf O O O Hf O Hf O O O O O Hf O O O O O Hf O O Hf O Hf O O O Hf O O Hf Hf O In In O In In In In In In O O In O O O O O O O O O O O O In In O O In O", "tags": "110011000000110100011000011101011011011011000001000010111000010101010111122221121222212121222121212221222112111121121212212111122212111111112212111111111111111111111111111111", "positions_angstrom": [[0.857, 7.181, 11.334], [3.496, 5.204, 10.504], [2.245, 6.961, 5.853], [9.739, 0.756, 5.066], [1.975, 1.436, 11.158], [7.827, 9.982, 8.883], [4.377, 3.445, 6.634], [8.325, 4.834, 6.415], [2.793, 5.748, 6.781], [3.972, 4.904, 6.002], [1.731, 2.239, 8.704], [9.006, 8.667, 5.394], [6.414, 0.675, 11.851], [8.086, 0.608, 11.946], [6.05, 4.673, 8.642], [9.117, 0.536, 13.293], [5.438, 9.182, 6.47], [8.047, 7.608, 6.191], [8.058, 1.578, 6.837], [0.784, 3.76, 10.772], [3.25, 7.789, 10.266], [2.16, 9.079, 7.604], [0.265, 2.458, 6.643], [9.608, 6.411, 8.426], [4.755, 3.789, 8.194], [6.767, 3.944, 9.893], [4.422, 9.035, 15.382], [1.72, 0.45, 12.402], [3.973, 8.956, 5.795], [9.234, 6.412, 12.762], [6.451, 1.424, 6.715], [8.296, 3.566, 11.946], [3.593, 5.358, 13.486], [10.213, 9.863, 7.273], [9.693, 7.056, 11.354], [9.36, 6.198, 10.01], [1.187, 9.284, 5.196], [5.533, 6.135, 9.249], [5.224, 5.636, 13.488], [9.506, 5.06, 7.527], [8.878, 8.479, 11.351], [0.753, 10.218, 16.753], [5.422, 9.258, 8.114], [1.712, 4.614, 7.253], [3.032, 2.526, 6.52], [6.487, 8.022, 6.064], [5.645, 2.652, 6.003], [3.938, 6.41, 9.573], [9.346, 2.083, 5.977], [3.34, 6.514, 8.094], [2.411, 8.58, 6.068], [6.914, 4.845, 7.261], [9.954, 0.701, 16.741], [8.411, 7.38, 7.8], [0.827, 9.297, 9.811], [2.555, 0.781, 13.709], [0.965, 2.283, 10.145], [0.404, 7.352, 8.197], [8.251, 6.157, 5.478], [1.647, 2.975, 7.275], [6.047, 0.08, 5.911], [1.864, 8.371, 10.832], [5.942, 1.275, 8.248], [6.779, 3.65, 11.493], [10.173, 9.781, 5.652], [6.28, 10.338, 8.968], [8.738, 3.546, 5.493], [5.873, 10.399, 10.548], [0.667, 8.96, 8.217], [5.933, 4.699, 12.384], [2.142, 9.402, 12.027], [6.012, 2.217, 11.8], [6.541, 7.566, 20.232], [2.854, 4.984, 22.725], [9.852, 4.978, 22.732], [1.103, 0.843, 22.434], [1.108, 7.568, 23.827], [8.107, 8.798, 20.209], [6.324, 10.101, 20.577], [8.106, 6.094, 22.447], [9.763, 0.867, 18.924], [8.106, 0.844, 22.441], [6.357, 6.424, 24.258], [1.087, 3.565, 22.243], [4.604, 2.315, 23.826], [9.655, 7.562, 20.046], [2.853, 1.175, 24.244], [2.87, 4.71, 20.514], [6.351, 3.612, 24.211], [2.853, 9.556, 20.48], [2.863, 8.868, 24.19], [4.622, 8.817, 22.238], [1.099, 2.316, 23.826], [6.439, 6.884, 17.325], [4.613, 7.57, 23.826], [1.319, 6.82, 14.413], [9.858, 8.865, 24.204], [2.99, 3.798, 16.656], [2.859, 6.428, 24.25], [2.846, 3.615, 24.193], [6.358, 10.23, 22.722], [1.02, 8.738, 20.074], [9.854, 1.17, 24.251], [4.607, 0.844, 22.432], [6.363, 8.866, 24.201], [8.087, 3.441, 20.089], [6.384, 0.732, 18.624], [6.357, 4.979, 22.734], [8.128, 9.974, 18.646], [2.855, 5.7, 18.447], [6.722, 10.838, 16.545], [6.154, 6.02, 19.06], [6.349, 1.17, 24.249], [9.903, 4.742, 20.59], [1.475, 7.08, 19.129], [8.102, 2.316, 23.834], [4.877, 2.178, 15.093], [9.854, 10.229, 22.724], [5.622, 5.17, 15.042], [9.861, 6.422, 24.255], [4.612, 3.566, 22.245], [9.891, 10.055, 20.611], [4.61, 6.092, 22.442], [4.616, 3.286, 20.089], [8.07, 5.066, 18.791], [6.306, 4.699, 20.651], [1.051, 4.65, 18.514], [9.845, 3.613, 24.209], [8.1, 3.563, 22.248], [2.856, 10.234, 22.718], [6.35, 2.224, 20.152], [1.104, 6.091, 22.441], [4.703, 8.768, 20.063], [2.937, 2.243, 19.914], [1.086, 3.352, 20.115], [0.655, 9.762, 18.366], [9.744, 2.256, 20.43], [8.159, 2.051, 18.398], [5.118, 3.566, 16.328], [5.202, 9.571, 18.311], [1.102, 8.815, 22.241], [8.11, 7.57, 23.833], [10.027, 6.009, 18.814], [8.112, 8.814, 22.243], [2.149, 5.002, 15.091], [8.178, 1.771, 16.084], [9.518, 6.761, 17.129], [9.887, 7.287, 15.069], [2.196, 4.71, 11.901], [4.399, 10.864, 14.409], [7.38, 8.267, 13.126], [2.607, 8.117, 15.377], [9.587, 4.205, 13.287], [9.367, 5.076, 15.125], [0.851, 2.042, 18.556], [7.632, 5.61, 16.074], [0.686, 8.951, 15.77], [7.123, 3.546, 16.481], [7.712, 7.607, 15.141], [5.966, 10.294, 13.137], [4.24, 6.984, 19.318], [4.865, 2.079, 18.024], [8.945, 1.891, 14.178], [10.596, 0.451, 12.636], [2.913, 6.466, 16.632], [4.76, 4.602, 18.444], [8.742, 9.647, 14.003], [5.653, 7.16, 13.172], [2.744, 1.908, 17.703], [6.291, 8.76, 16.391], [2.237, 0.327, 16.551], [1.136, 4.024, 13.568], [9.224, 10.303, 10.26], [10.057, 1.559, 9.945]]}, "run_times": ["melt and quench of 2 cells with the learned potential PET-MAD, 64 runs (174 atoms): 3,226 to 5,689 s each on 4 vCPUs (AMD EPYC, Intel Xeon).", "r²SCAN relaxation, 127 runs (174 atoms): 132 to 1,174 s each on 16 vCPUs (AMD EPYC, Intel Xeon).", "HSE06 single point, 4 runs (174 atoms): 539 to 1,012 s each on 16 vCPUs (AMD EPYC, Intel Xeon)."]}